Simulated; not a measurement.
{"formula": "TiNi9Zn2", "space_group": "P4/mmm", "property": "magnetic moments under pressure", "method": {"name": "r²SCAN, from cells of slightly less and more volume with the shape and atoms relaxed, at 0 K", "program": "dft", "known_error": "In our tests of r²SCAN on three strongly magnetic metals, the net moment's fall with pressure was within 12% of the measured one in two of them, but three times too small in YFe₂, and in 29 crystals whose d ln m/d ln V was 1 or more, another meta-GGA found no magnetic order in half, and typically differed by a factor of two in the rest."}, "notes": ["The remaining notes are on the crystal's structure and ground state.", "r²SCAN can give a metal moments that are too large, or that the real one lacks, and can choose the wrong order."], "caution": "The crystal's structure or ground state is in some doubt; see the notes after the results.", "structure": {"cell": {"a": 3.551, "c": 10.6}, "sites": [["Ti", "1a", 0, 0, 0], ["Ni", "1c", 0.5, 0.5, 0], ["Ni", "2e", 0, 0.5, 0.5], ["Ni", "2h", 0.5, 0.5, 0.3337], ["Ni", "4i", 0, 0.5, 0.1685], ["Zn", "2g", 0, 0, 0.3357]], "relaxed_in": "r²SCAN", "starting_structure": "a calculated one from the Alexandria database"}, "values": {"log_moment_slope_with_log_volume": 1.14, "hydrostatic_bulk_modulus_GPa": 199}, "ground_state": {"method": "r²SCAN", "program": "dft", "energy_above_hull_meV_per_atom": 6, "magnetic_order": "ferromagnetic", "kind_of_order_is_decided_in_this_method": false}, "notes_on_the_results": {"notes": ["With 2% less and more volume (steps of 0.02 in ln V), and the shape and atoms relaxed, in the same magnetic order, the pressure changes by +4.18 and −3.80 GPa, which is a bulk modulus of 199 GPa. Each 1% of volume changes a by 0.33% and c by 0.34%.", "The integral of the spin density's size, which is 0.37 μB per atom, changes by −2.26% when squeezed and by +2.31% when stretched, so d ln m/d ln V is 1.14. The net moment changes by −0.038 and +0.037 μB per formula unit.", "The remaining notes are on the crystal's structure and ground state.", "The magnetic order is undecided, since the lowest states are too close to rank with confidence."]}, "run_times": {"this_property": ["r²SCAN relaxation in a fixed cell, 7 runs (12 atoms, 726 k-points, spin-polarised): from 27 s (1 step) to 61 s (3 steps) on 16 vCPUs (Intel Xeon), summing to 4.9 min."]}}